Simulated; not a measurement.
{"formula": "LaZr2Pt2", "space_group": "I4/mmm", "property": "Bader charges", "method": {"name": "r²SCAN, with Bader's analysis of the density", "program": "our DFT code", "known_error": "In our tests on over 100 crystals, our DFT code's and VASP's mean charges of an element differed by 0.01 e in the median, and by about 0.3 e at most, in perchlorates, where our DFT code's match a calculation with all the electrons."}, "notes": ["A Bader charge is not an oxidation state: in a salt it's usually smaller, and in an alloy it also counts how the atoms share the space.", "Our own script averages the atoms' charges, and gives any maximum of the density on a bond between two like atoms of a non-metal or metalloid to those atoms.", "Electrons between the atoms, as in an electride, count as an atom's unless the density has a maximum there.", "The values leave out spin–orbit coupling."], "structure": {"cell": {"a": 4.662, "c": 10.839}, "sites": [["La", "2a", 0, 0, 0], ["Zr", "4d", 0, 0.5, 0.25], ["Pt", "4e", 0, 0, 0.3759]], "relaxed_in": "r²SCAN", "starting_structure": "a calculated one from the Open Quantum Materials Database"}, "values": {"mean_charges_e": {"La": 1.39, "Zr": 1.47, "Pt": -2.17}, "mean_basin_volumes_Å3": {"La": 24.5, "Zr": 15.6, "Pt": 31.0}}, "ground_state": {"method": "r²SCAN", "program": "our DFT code", "energy_above_hull_meV_per_atom": 58, "magnetic_order": "none"}, "run_times": {"this_property": ["Our DFT code, r²SCAN single point with Bader charges (5 atoms, 864 k-points): 17 s on 4 vCPUs (AMD EPYC)."]}}